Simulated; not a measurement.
{"formula": "ZrCr2", "space_group": "Cmcm", "property": "electric field gradients and quadrupole couplings", "method": {"name": "r²SCAN", "program": "dft", "known_error": "In our tests on 74 crystals, none a known magnet or with a U, 83 quadrupole couplings lay typically 10% from the measured ones, but small ones can be far off, and in four salts with nearly degenerate d orbitals Fe's Mössbauer splittings were mostly 1.6 to 3 times too large."}, "notes": ["The gradients are for atoms at rest. Vzz is the tensor's principal value of largest size. A coupling is the size of eQVzz/h, for the isotope's tabulated quadrupole moment Q (Stone, IAEA, INDC(NDS)-0833, 2021). A site's number counts its element's sites in the structure's order.", "The gradients are those of the magnetic state, whose order, uneven filling of the orbitals or slight distortion can give a site a gradient or an asymmetry that the structure's symmetry forbids. Where it makes a site's atoms differ, the largest is given. An NQR line leaves out the hyperfine field of that order, which would split it.", "The remaining notes are on the crystal's structure and ground state.", "A real form can lie above another if it is made at high pressure or temperature. DFT can also misrank two forms, as r²SCAN puts rutile above anatase, and hcp Co above bcc.", "r²SCAN puts the magnetic metals Cr, Fe and Co too low in energy beside many of their compounds, so one that has been made can seem unstable, most of all where that element is among its competing phases.", "r²SCAN can give a metal moments that are too large, or that the real one lacks, and can choose the wrong order.", "r²SCAN's large moments on Cr made several metals' volumes over 5% too large in our tests."], "caution": "Some of these results are doubtful; see the notes after them.", "values": {"sites": {"Zr": {"Vzz_1e21_V_per_m2": 3.66, "asymmetry": 0.43, "isotope": "91Zr", "quadrupole_coupling_size_MHz": 15.6, "highest_NQR_line_MHz": 4.52}, "Cr1": {"Vzz_1e21_V_per_m2": 3.35, "asymmetry": 0.32, "Vzz_axis": "along b (towards a neighbouring Zr)", "isotope": "53Cr", "quadrupole_coupling_size_MHz": 12.2, "highest_NQR_line_MHz": 6.19}, "Cr2": {"Vzz_1e21_V_per_m2": 2.07, "asymmetry": 0.39, "Vzz_axis": "along b", "isotope": "53Cr", "quadrupole_coupling_size_MHz": 7.5, "highest_NQR_line_MHz": 3.84}, "Cr3": {"Vzz_1e21_V_per_m2": 2.12, "asymmetry": 0.81, "Vzz_axis": "along b", "isotope": "53Cr", "quadrupole_coupling_size_MHz": 7.67, "highest_NQR_line_MHz": 4.24}}}, "structure": {"cell": {"a": 5.4, "b": 8.618, "c": 8.578}, "sites": [["Zr", "8f", 0, 0.3322, 0.0627], ["Cr", "4a", 0, 0, 0], ["Cr", "4c", 0, 0.8193, 0.25], ["Cr", "8g", 0.2493, 0.077, 0.25]], "relaxed_in": "r²SCAN", "starting_structure": "a measured one from the Crystallography Open Database"}, "ground_state": {"method": "r²SCAN", "program": "dft", "energy_above_hull_meV_per_atom": 135, "magnetic_order": "ferrimagnetic"}, "notes_on_the_results": {"notes": ["By Löwdin's projections, Cr1's d orbitals hold 5.09 electrons, and dxy + dx²−y² − (dxz + dyz)/2 − dz² is +0.06, with z along the axis of Vzz; Cr2's d orbitals hold 5.11 electrons, and dxy + dx²−y² − (dxz + dyz)/2 − dz² is −0.11, with z along the axis of Vzz; Cr3's d orbitals hold 5.06 electrons, and dxy + dx²−y² − (dxz + dyz)/2 − dz² is −0.03, with z along the axis of Vzz. These counts move charge from anions to cations, so they compare only between sites with like neighbours, and to about 0.03 electron. A positive imbalance makes Vzz more positive, but uneven p orbitals, which aren't counted, often outweigh it.", "At Zr, a coarser mesh of k-points may change the gradient by up to a quarter, or by 0.04 × 10²¹ V/m² where it is small.", "Where the asymmetry is near 1, Vzz's sign and axis say little.", "The remaining notes are on the crystal's structure and ground state.", "Its volume ends 7% larger than in the measured structure from which it began, which is beyond the usual error.", "The crystal's relaxation began in space group P6_3/mmc with 12 atoms in the primitive cell, and didn't keep that symmetry.", "Another structure of this formula, one from the Materials Project in space group I4_1/amd, lies 16 meV per atom below the crystal.", "A non-collinear magnetic order, of which none was calculated, is likely to be lower."]}, "run_times": {"this_property": ["r²SCAN single point with electric field gradients, 2 runs (12 atoms, spin-polarised): 34 s (500 k-points) and 53 s (960 k-points) on 16 vCPUs (AMD EPYC).", "r²SCAN single point (12 atoms, 600 k-points, spin-polarised): 40 s on 16 vCPUs (AMD EPYC).", "Together these used 34 vCPU-minutes."]}}